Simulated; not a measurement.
{"material": "amorphous Hf₆₃Ta₁₉Y₁₂Si₆ oxide", "family": "amorphous high-κ oxides", "design": {"base": "Hf", "second": "Si", "second_percent": 6, "third": "Ta", "third_percent": 19, "fourth": "Y", "fourth_percent": 12, "nitrogen": 0}, "nominal_atomic_percent": {"Hf": 20.76, "O": 67.05, "Si": 1.98, "Ta": 6.26, "Y": 3.95}, "method": "The learned potential PET-MAD-S 1.6 cooled 6 melts of about 99 atoms (starting temperature 4200 to 4500 K) at 93 to 99 K/ps, with its pressure corrected to DFT's, to 45% of their starting temperature, and then to 300 K in a few ps. r²SCAN+rVV10 then relaxed each glass's atoms and volume at 0 K. Springs kept the hot anions from pairing. So fast a quench leaves more disorder than a real glass has, and the composition may really crystallise or unmix. VASP then calculated the cells in r²SCAN+rVV10 at one k-point, without spin. A learned potential proposes how the ions follow a strain or a field, and directions in which it slides are pinned. That can leave one cell's modulus a fifth too high. The moduli are Voigt's averages, an upper bound. Neighbours are counted within 1.32 times the cation's usual distance to its three nearest anions, and their means are over the cations. The mean bond length averages each kind of bond's median. The formation energy is from the elements' crystals and molecules, with no correction. The electrons' responses are plain r²SCAN's. The spectrum is of independent electrons on a finer mesh, with the empty bands raised by HSE06's shift. Tauc's line is fitted where α is 30,000 to 200,000 per cm, and no gap is given where it ends well below the cells' lowest transitions. The index is at 633 nm, from ε∞ in a finite field, with that spectrum's dispersion.", "check_against_measurements": {"summary": "Against measurements on dense films and bulk glasses of oxides and oxynitrides, this method's mean error, and its root-mean-square error in a change, were: density 1% low and 5% (45 cases); Young's modulus 18% low and 21% (29 cases); index 1% high and 3% (34 cases); dielectric constant κ 3% low and 37% (76 cases); Tauc gap 13% low and 23% (31 cases, and 1 with no value). Over amorphous materials of all sorts, they were 1% high and 2% for 50 bond lengths, and 1% high and 13% for 53 coordination numbers. No formation energy or thermal conductivity was compared.", "properties": {"density": {"bar": "met", "least_change_taken_as_resolved": "12%"}, "Young's modulus": {"bar": "missed, with an error in a change of 21% (23% among films), against a bar of 11% and 64% for predicting no change", "least_change_taken_as_resolved": "26%"}, "refractive index": {"bar": "missed, with an error in a change of 4.1% among films, against a bar of 3.5% and 19% for predicting no change", "least_change_taken_as_resolved": "7%"}, "dielectric constant κ": {"bar": "missed, with an error in a change of 37% (45% among films), against a bar of 15% and 90% for predicting no change", "least_change_taken_as_resolved": "57%"}, "Tauc gap": {"bar": "missed, with an error in a change of 23%, against a bar of 9% and 39% for predicting no change", "least_change_taken_as_resolved": "26%"}, "mean bond length": {"bar": "missed, with an error in a change of 2.7% among films, against a bar of 2% and 22% for predicting no change", "least_change_taken_as_resolved": "4%"}, "mean coordination number": {"bar": "missed, with an error in a change of 13% (15% among films), against a bar of 10% and 69% for predicting no change", "least_change_taken_as_resolved": "17%"}}}, "density_g_per_cm3": {"mean": 8.307, "standard_error": 0.064, "cells": 6}, "youngs_modulus_gpa": {"mean": 122.426, "standard_error": 3.707, "cells": 6}, "refractive_index": {"mean": 2.064, "standard_error": 0.007, "cells": 4}, "static_dielectric_constant": {"mean": 18.198, "standard_error": 0.407, "cells": 4}, "tauc_gap_ev": {"mean": 5.193, "standard_error": 0.064, "cells": 4}, "mean_coordination": {"mean": 6.159, "standard_error": 0.042, "cells": 6}, "mean_bond_length_angstrom": {"mean": 2.089, "standard_error": 0.005, "cells": 6}, "formation_energy_ev_per_atom": {"mean": -3.558, "standard_error": 0.008, "cells": 6}, "neighbours": {"Hf": {"O": {"number": 6.333, "median_distance_angstrom": 2.1}}, "O": {"Hf": {"number": 1.962, "median_distance_angstrom": 2.1}, "Si": {"number": 0.121, "median_distance_angstrom": 1.638}, "Ta": {"number": 0.542, "median_distance_angstrom": 1.976}, "Y": {"number": 0.401, "median_distance_angstrom": 2.324}}, "Si": {"O": {"number": 4.0, "median_distance_angstrom": 1.638}}, "Ta": {"O": {"number": 5.811, "median_distance_angstrom": 1.976}}, "Y": {"O": {"number": 6.913, "median_distance_angstrom": 2.324}}}, "spectrum": {"note": "Near and below the gap it includes the defect states that so fast a quench leaves.", "photon_energy_ev": [4.2, 4.7, 5.2, 5.7, 6.2, 6.7, 7.2, 7.7, 8.2], "epsilon_2": [0.0, 0.0, 0.033, 0.401, 1.426, 2.8, 3.808, 4.535, 5.047]}, "notes_on_the_results": {"remarks": ["HSE06's highest filled and lowest empty levels at Γ, which may be a defect's, lie 5.33, 4.88, 5.01, 4.91 eV apart in the cells. It puts the six levels on each side of the gap 1.10 eV further apart, on average, than r²SCAN does.", "Tauc's line is fitted to the cells' mean r²SCAN spectrum of independent electrons, raised by that much, where α is 30,000 to 200,000 cm⁻¹. α first reaches 10,000 cm⁻¹ at 5.35 eV and 100,000 cm⁻¹ at 6.00 eV.", "The cells' own indices are 2.085, 2.060, 2.061, 2.051, and those cells' mean density is 8.355 g/cm³."]}, "run_times": ["melt and quench on the learned potential PET-MAD-S 1.6, 6 runs (97 to 101 atoms): 3,354 to 7,542 s each on 4 vCPUs (AMD EPYC, Intel Xeon).", "r²SCAN+rVV10 relaxation in VASP, 6 runs (97 to 101 atoms): 264 to 812 s each on 16 vCPUs (AMD EPYC, Intel Xeon).", "r²SCAN response to a field in VASP, 4 runs (97 to 100 atoms): 1,004 to 2,173 s each on 16 vCPUs (AMD EPYC, Intel Xeon).", "r²SCAN+rVV10 force constants in VASP, 4 runs (97 to 100 atoms): 478 to 629 s each on 16 vCPUs (AMD EPYC, Intel Xeon).", "r²SCAN+rVV10 elastic constants in VASP, 6 runs (97 to 101 atoms): 751 to 1,479 s each on 16 vCPUs (AMD EPYC, Intel Xeon).", "HSE06 levels in VASP, 4 runs (97 to 100 atoms): 195 to 330 s each on 16 vCPUs (AMD EPYC, Intel Xeon).", "r²SCAN optical spectrum in VASP, 4 runs (97 to 100 atoms): 478 to 1,005 s each on 16 vCPUs (AMD EPYC, Intel Xeon)."]}